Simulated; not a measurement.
{"formula": "La2Cl5", "space_group": "P2_1/m", "property": "effective masses", "method": {"name": "r²SCAN+rVV10 without spin–orbit coupling or phonons, as the bare bands' conductivity masses, averaged over each edge's carriers at 300 K", "program": "The DFT code and BoltzTraP2 26.3.1"}, "notes": ["A carrier's mass is the harmonic mean over directions.", "The distance to the next band is the least at one k-point, among the states within 0.1 eV of the edge.", "The moments are held in their order, which a real crystal may have lost at 300 K. Another order, even of nearly the same energy, can halve or double a heavy mass.", "Values are capped at 50 mₑ. A heavier mass is only rough, and the interpolation's noise can make it far too light.", "The remaining notes are on the crystal's structure and ground state.", "r²SCAN+rVV10 can choose the wrong magnetic order, or give one to a crystal that really has none."], "caution": "Some of these results are doubtful; see the notes after them.", "structure": {"cell": {"a": 7.339, "b": 4.164, "c": 12.683, "beta": 92.62}, "sites": [["La", "2e", 0.0651, 0.25, 0.3369], ["La", "2e", 0.569, 0.25, 0.8393], ["Cl", "2e", 0.1486, 0.25, 0.5684], ["Cl", "2e", 0.3126, 0.25, 0.0128], ["Cl", "2e", 0.6795, 0.25, 0.2318], ["Cl", "2e", 0.6576, 0.25, 0.6191], ["Cl", "2e", 0.9572, 0.25, 0.8243]], "relaxed_in": "r²SCAN+rVV10", "starting_structure": "a calculated one, made by putting other elements into a structure from the Materials Project or the Crystallography Open Database and relaxing it with the learned potential PET-OMat"}, "values": {"electron_mass_mₑ": 6.5, "electron_masses_by_direction_mₑ": {"along b": 2.3, "at 8° from the normal to the bc plane": "over 50", "at 8° from c": "over 50"}, "electron_density_of_states_mass_mₑ": 5.2, "effective_density_of_conduction_states_at_300_K_per_cm3": 2.9e+20, "distance_to_the_next_conduction_band_of_its_spin_eV": 0.02, "hole_mass_mₑ": 22, "hole_masses_by_direction_mₑ": {"along b": 12, "along [10−1]": 19, "at 29° from [101]": "over 50"}, "hole_density_of_states_mass_mₑ": 13, "effective_density_of_valence_states_at_300_K_per_cm3": 1.1e+21, "distance_to_the_next_valence_band_of_its_spin_eV": 0.0}, "ground_state": {"method": "r²SCAN+rVV10", "program": "dft", "energy_above_hull_meV_per_atom": 9, "magnetic_order": "antiferromagnetic", "kind_of_order_is_decided_in_this_method": false}, "notes_on_the_results": {"notes": ["Electrons: 2.28 mₑ along b, 64 at 8° from the normal to the bc plane and 130 at 8° from c, with a harmonic mean of 6.50. Their density-of-states mass, with all bands and valleys, is 5.16 mₑ. At the edge's own wavevector, the next band of its spin lies 0.05 eV higher. Among the states within 0.1 eV of the edge, that vertical distance falls to about 0.02 eV.", "Holes: 12.2 mₑ along b, 19.3 along [10−1] and 520 at 29° from [101], with a harmonic mean of 22.1. Their density-of-states mass, with all bands and valleys, is 12.8 mₑ. At the edge's own wavevector, the next band of its spin lies 0.08 eV lower. Among the states within 0.1 eV of the edge, that vertical distance falls to zero.", "The magnetic cell is twice as large as the crystal's primitive cell. That folds the bands, so the next band can be the same one, brought from another wavevector.", "The remaining notes are on the crystal's structure and ground state.", "The magnetic order is undecided, since the lowest states are too close to rank with confidence.", "The gap depends on the order: in r²SCAN+rVV10 and on the same k-points, another state, with a net moment of 1.0 μB per formula unit, has a gap that is 0.20 eV narrower.", "Where a spin is spread over several atoms, as here, the gap in r²SCAN+rVV10 was typically about half of HSE06's in our tests."], "on_the_method": {"known_error": "We have no test on magnets or on bands as narrow as its electrons' and holes', whose masses depend strongly on the functional, and whose real carriers often hop as small polarons."}}, "run_times": {"this_property": ["r²SCAN+rVV10 single point with band energies, 5 runs (28 atoms, 60 k-points, spin-polarised): from 30 s (bands at 28 k-points) to 6.3 min (bands at 320 k-points) on 16 vCPUs, summing to 12 min.", "BoltzTraP2, band interpolation and Boltzmann transport (28 atoms, 14 bands, 111 irreducible k-points): 4 s on 4 vCPUs (Intel Xeon).", "Together these used 3.2 vCPU-hours."]}}